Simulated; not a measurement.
{"formula": "Ag2VSe4", "space_group": "P-42m", "property": "plasma frequency and Fermi velocity", "method": {"name": "r²SCAN+rVV10", "program": "The DFT code and BoltzTraP2 26.3.1", "known_error": "In our tests on 28 metals, its plasma frequencies missed the measured ones by 13% in the median and were mostly too high, most of all in the magnets Fe and FeSn, at 1.7 and 2.6 times the measured."}, "notes": ["BoltzTraP2 interpolated the bands from 115 irreducible k-points. The sums over the Fermi surface are at 300 K, without spin–orbit coupling. The plasma frequency is Drude's, unscreened. All electrons are taken to have one mean free path λ, which isn't calculated. Correlations that make electrons heavier are left out."], "structure": {"cell": {"a": 5.896, "c": 5.432}, "sites": [["Ag", "2e", 0.5, 0, 0], ["V", "1a", 0, 0, 0], ["Se", "4n", 0.2124, 0.2124, 0.2728]], "relaxed_in": "r²SCAN+rVV10", "starting_structure": "a calculated one from the Alexandria database"}, "values": {"plasma_frequency_eV": 2.21, "rms_fermi_velocity_1e5_m_per_s": 3.16, "resistivity_times_mean_free_path_1e-16_ohm_m2": 33.1, "lowest_plasma_frequency_eV": 2.08, "highest_plasma_frequency_eV": 2.27, "resistivity_times_mean_free_path_along_best_axis_1e-16_ohm_m2": 32.1, "resistivity_times_mean_free_path_along_worst_axis_1e-16_ohm_m2": 33.6}, "ground_state": {"method": "r²SCAN+rVV10", "program": "dft", "energy_above_hull_meV_per_atom": 119, "magnetic_order": "none"}, "notes_on_the_results": {"notes": ["The plasma frequency is 2.27 eV in the ab plane and 2.08 along c, with a root mean square of 2.21. On their own k-mesh, these sums have 0.50 states per eV and atom at the Fermi level.", "The resistivity times λ is 33.6 × 10⁻¹⁶ Ω m² in the ab plane and 32.1 along c, with a harmonic mean of 33.1."]}, "run_times": {"this_property": ["r²SCAN+rVV10 single point with band energies (7 atoms, 250 k-points, bands at 54 k-points): 16 s on 4 vCPUs (AMD EPYC).", "r²SCAN+rVV10 single point with band energies, 2 runs (7 atoms, 250 k-points): 11 s (bands at 115 k-points) and 20 s (bands at 320 k-points) on 16 vCPUs (AMD EPYC).", "BoltzTraP2, band interpolation and Boltzmann transport, 2 runs (7 atoms, 3 bands): 3 s (54 irreducible k-points) and 3 s (115 irreducible k-points) on 4 vCPUs (AMD EPYC).", "Together these used 9.7 vCPU-minutes."]}}